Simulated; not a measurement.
{"series": "XPS lines: O in place of the As on the dangling bonds in a stack of Al₂O₃ on As-terminated In₀.₅Ga₀.₅As(001)", "what_changes": "the site. The atom with the hole differs too, as each member says", "about": "These values are gathered from the members' own records, and the series may have further members that aren't given here. A pair of members is compared in the methods that have both. The methods disagree on it if two put it in opposite orders, each by more than any stated margin, and it's otherwise too close to tell if one is within that margin. Signs are counted likewise. A percentage is null where the mean size is within the margin. Agreement between methods doesn't show that they're right.", "quantities": [{"quantity": "the change that the defect makes in an atom's Ga 2p binding energy, in eV, with the defect in charge 0", "methods_and_checks": ["XPS binding energies by ΔSCF in VASP 6.6.1, with plane waves to 420 eV and PAW potentials, in the screened hybrid HSE06, the meta-GGA r²SCAN and the GGA PBEsol, each self-consistent. A binding energy is the total energy with one core electron taken from one atom, less the ground state's, with the atoms held. The valence electrons relax about the hole. The hole is spherical and has no spin, and the other core electrons are frozen, so there are no multiplets, spin–orbit splittings, satellites or widths. The structures were relaxed beforehand in our DFT code's HSE06. The runs have the one k-point (¼, ¼, ¼). The electron leaves the cell, and the hole's periodic images are removed by this study's own solution of Komsa and Pasquarello's model, with the layers' calculated optical permittivities. That leaves a lone hole at its nearest interface, with the thick layer on each side going on for ever, and with any layer of under 8.5 Å between them as it is. No layer has free carriers. The defect has the lowest form that a search found near its site, from starts that were built by rule or proposed by learned potentials. It's named as it was built, and its bonds show what it became. Only a few of the added and near atoms have a hole. Most near ones were picked for a bond to an added atom or for the largest change of their potential in our DFT code, so they aren't typical. Each charge has the spin that a search for lower electronic states found in our DFT code, and keeps it with the hole. Of the charges that stayed at the defect, those given are up to three that HSE06 has lowest as the Fermi level crosses the gap of In₀.₅Ga₀.₅As, with the one at its top, and the neutral one of a bare O vacancy. None under −4 was tried, and those over +4 only for some impurities and added protons. The defect's own images are removed by that model too, with static permittivities, and its cell is lined up with the clean stack at the far atoms. Each binding energy is calculated as a difference from the same line in a gas. A shift uses no measured value. The valence edge of In₀.₅Ga₀.₅As is its bulk's, at the layer's middle in the clean stack, in each functional's own bands, and a crystal's includes spin–orbit coupling. Its distance from this cell's last filled level is our DFT code's, with r²SCAN's for PBEsol. A measurement from the Fermi level is higher by that level's height over the edge. Against measurements, this study's HSE06 values (r²SCAN's at metals) were off on average by 0.32 eV (28.4%) in 55 shifts of atoms at interfaces or defects (with the right sign in 50 of the 51 of 0.3 eV or more), 0.33 eV (12.1%) in 16 shifts between layers (with the right sign in 16 of the 16 of 0.3 eV or more) and 0.42 eV (42% of a typical shift of 1 eV) in 38 lines counted from another element's or from a metal's Fermi level. Our marks are 25% with nine right signs in ten for each of the first two groups, and 0.5 eV for the third. By those, the first misses. Without GeO₂'s values, whose miss led us to change Ge's PAW file, the first group was 0.29 eV (26.6%) off, and the first misses. 49 more measured values have no calculated one. A measured peak's assignment to a bonding is itself often inferred, and some were measured on another shell, as Ga's and Ge's 3d. Of the shifts in the first two groups, Ga's 6 were 0.39 eV (55%) off, too small. As a test of the frozen core, HSE06's shifts between gas molecules were set against all-electron ΔSCF in PySCF: Ga 2p was, on average over 2 shifts, 0.08 eV (5%) too large. Each value is one atom's, in one small model, and atoms of one bonding differ by a few tenths of an eV in a glass. The core is frozen but for the hole."], "members": [{"member": "a dangling bond on As, backed by one Al, one Ga and one In, with O in place of the As (built at H106 and As101), 0.7 Å into the In₀.₅Ga₀.₅As from interface 1: Ga94, bonded to the added O, with bonds to three As and one O", "HSE06": -0.05, "r²SCAN": -0.07, "PBEsol": -0.08}, {"member": "a dangling bond on As, backed by one As, one Ga and one In, with O in place of the As (built at H105 and As99), 1.5 Å into the In₀.₅Ga₀.₅As from interface 1: Ga92, 3.5 Å from the defect's centre, with bonds to three As", "HSE06": 0.31, "r²SCAN": 0.27, "PBEsol": 0.23}], "agreement": {"margin": 0.1, "all methods": {"on_each_member's_sign": {"agree": 1, "disagree": 0, "too_close_to_tell": 1}, "on_each_pair's_order": {"agree": 1, "disagree": 0}}, "r²SCAN against HSE06": {"on_each_member's_sign": {"agree": 1, "disagree": 0, "too_close_to_tell": 1}, "on_each_pair's_order": {"agree": 1, "disagree": 0}, "mean_difference": -0.03, "mean_absolute_difference_as_percent_of_the_mean_size": 16.7, "mean_absolute_difference_in_changes_between_members_as_percent_of_their_mean_size": 5.6}, "PBEsol against HSE06": {"on_each_member's_sign": {"agree": 1, "disagree": 0, "too_close_to_tell": 1}, "on_each_pair's_order": {"agree": 1, "disagree": 0}, "mean_difference": -0.055, "mean_absolute_difference_as_percent_of_the_mean_size": 30.6, "mean_absolute_difference_in_changes_between_members_as_percent_of_their_mean_size": 13.9}}}, {"quantity": "the added atom's O 1s binding energy from the valence edge of In₀.₅Ga₀.₅As, in eV, with the defect in charge 0", "methods_and_checks": ["XPS binding energies by ΔSCF in VASP 6.6.1, with plane waves to 420 eV and PAW potentials, in the screened hybrid HSE06, the meta-GGA r²SCAN and the GGA PBEsol, each self-consistent. A binding energy is the total energy with one core electron taken from one atom, less the ground state's, with the atoms held. The valence electrons relax about the hole. The hole is spherical and has no spin, and the other core electrons are frozen, so there are no multiplets, spin–orbit splittings, satellites or widths. The structures were relaxed beforehand in our DFT code's HSE06. The runs have the one k-point (¼, ¼, ¼). The electron leaves the cell, and the hole's periodic images are removed by this study's own solution of Komsa and Pasquarello's model, with the layers' calculated optical permittivities. That leaves a lone hole at its nearest interface, with the thick layer on each side going on for ever, and with any layer of under 8.5 Å between them as it is. No layer has free carriers. The defect has the lowest form that a search found near its site, from starts that were built by rule or proposed by learned potentials. It's named as it was built, and its bonds show what it became. Only a few of the added and near atoms have a hole. Most near ones were picked for a bond to an added atom or for the largest change of their potential in our DFT code, so they aren't typical. Each charge has the spin that a search for lower electronic states found in our DFT code, and keeps it with the hole. Of the charges that stayed at the defect, those given are up to three that HSE06 has lowest as the Fermi level crosses the gap of In₀.₅Ga₀.₅As, with the one at its top, and the neutral one of a bare O vacancy. None under −4 was tried, and those over +4 only for some impurities and added protons. The defect's own images are removed by that model too, with static permittivities, and its cell is lined up with the clean stack at the far atoms. Each binding energy is calculated as a difference from the same line in a gas, and put on an absolute scale by the measured O 1s at 539.9 eV in H₂O (as given in Huang, J. Chem. Theory Comput., 20, 7990, 2024). A shift uses no measured value. The valence edge of In₀.₅Ga₀.₅As is its bulk's, at the layer's middle in the clean stack, in each functional's own bands, and a crystal's includes spin–orbit coupling. Its distance from this cell's last filled level is our DFT code's, with r²SCAN's for PBEsol. A measurement from the Fermi level is higher by that level's height over the edge. Against measurements, this study's HSE06 values (r²SCAN's at metals) were off on average by 0.32 eV (28.4%) in 55 shifts of atoms at interfaces or defects (with the right sign in 50 of the 51 of 0.3 eV or more), 0.33 eV (12.1%) in 16 shifts between layers (with the right sign in 16 of the 16 of 0.3 eV or more) and 0.42 eV (42% of a typical shift of 1 eV) in 38 lines counted from another element's or from a metal's Fermi level. Our marks are 25% with nine right signs in ten for each of the first two groups, and 0.5 eV for the third. By those, the first misses. Without GeO₂'s values, whose miss led us to change Ge's PAW file, the first group was 0.29 eV (26.6%) off, and the first misses. 49 more measured values have no calculated one. A measured peak's assignment to a bonding is itself often inferred, and some were measured on another shell, as Ga's and Ge's 3d. Of the shifts in the first two groups, O's 12 were 0.50 eV (32.1%) off. As a test of the frozen core, HSE06's shifts between gas molecules were set against all-electron ΔSCF in PySCF: O 1s was, on average over 15 shifts, 0.02 eV (1%) off. Each value is one atom's, in one small model, and atoms of one bonding differ by a few tenths of an eV in a glass. The core is frozen but for the hole."], "members": [{"member": "a dangling bond on As, backed by one Al, one Ga and one In, with O in place of the As (built at H106 and As101), 0.7 Å into the In₀.₅Ga₀.₅As from interface 1: O248, added, with bonds to one Al and one Ga", "HSE06": 529.5, "r²SCAN": 529.74, "PBEsol": 529.97}, {"member": "a dangling bond on As, backed by one As, one Ga and one In, with O in place of the As (built at H105 and As99), 1.5 Å into the In₀.₅Ga₀.₅As from interface 1: O248, added, with bonds to one As and one In", "HSE06": 529.02, "r²SCAN": 529.31, "PBEsol": 529.61}], "agreement": {"margin": 0.1, "all methods": {"on_each_member's_sign": {"agree": 2, "disagree": 0}, "on_each_pair's_order": {"agree": 1, "disagree": 0}}, "r²SCAN against HSE06": {"on_each_member's_sign": {"agree": 2, "disagree": 0}, "on_each_pair's_order": {"agree": 1, "disagree": 0}, "mean_difference": 0.265, "mean_absolute_difference_as_percent_of_the_mean_size": 0.1, "mean_absolute_difference_in_changes_between_members_as_percent_of_their_mean_size": 10.4}, "PBEsol against HSE06": {"on_each_member's_sign": {"agree": 2, "disagree": 0}, "on_each_pair's_order": {"agree": 1, "disagree": 0}, "mean_difference": 0.53, "mean_absolute_difference_as_percent_of_the_mean_size": 0.1, "mean_absolute_difference_in_changes_between_members_as_percent_of_their_mean_size": 25.0}}}]}